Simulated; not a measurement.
{"formula": "Y2In3Sn3", "space_group": "Pmmm", "property": "relaxed structure and formation energy", "method": {"name": "r²SCAN", "program": "dft", "known_error": "On alloys and other crystals with few anions or none in our tests, it missed measured formation enthalpies by 0.05 eV per atom and volumes by 1.5% on average. Its competing phases and elements may have used any of our builds. Put on one zero, their energies agreed within 0.13 meV per atom in nine of ten, but about one magnetic run in fifty ended in another state."}, "notes": ["A learned potential took the relaxation's first steps, and DFT finished it. No distortion of lower symmetry was looked for, except any that an order of spins or orbitals brings, so the crystal may be unstable against one.", "The values with spin–orbit coupling rest on a further run, with no atom moved. All the others leave it out.", "The hull is built from a list of measured and predicted phases of these elements, in the same method. Most of those were relaxed by a learned potential and then loosely by DFT, which in a few left the potential's cell as it was.", "In our tests the cohesive energies of 22 transition metals missed by 0.4 eV per atom on average, and a compound carries its elements' errors in proportion.", "The states at the Fermi level are averaged over about 0.1 eV.", "A label such as In1 counts that element's sites, in the structure's order.", "The formation energy is relative to hcp Y (ferromagnetic in r²SCAN, unlike the real metal; the moments lower that metal by about 40 meV per Y atom), tetragonal In and grey Sn.", "Our list of phases has no other structure of this formula, so none was compared.", "The relaxed crystal is itself among the listed phases, one from the Materials Project.", "r²SCAN puts grey tin, the reference for Sn, about 0.1 eV per atom too far below white tin, the metal (against the real difference in Mehl et al., arXiv:2010.07168). So a metal's formation energy can be about 0.1 eV too high for each Sn atom, as our fit to measured intermetallics also finds, with a wide scatter. That changes its energy above the hull only where elemental Sn is a competing phase."], "structure": {"cell": {"a": 4.697, "b": 4.743, "c": 9.08}, "sites": [["Y", "2q", 0, 0, 0.2531], ["In", "1e", 0, 0.5, 0], ["In", "2t", 0.5, 0.5, 0.247], ["Sn", "1b", 0.5, 0, 0], ["Sn", "1d", 0.5, 0, 0.5], ["Sn", "1g", 0, 0.5, 0.5]], "relaxed_in": "r²SCAN", "before_relaxation": {"source": "a calculated one from the Materials Project", "space_group": "Pmmm", "cell": {"a": 4.693, "b": 4.699, "c": 9.376}, "sites": [["Y", "2q", 0, 0, 0.252], ["In", "1e", 0, 0.5, 0], ["In", "2t", 0.5, 0.5, 0.249], ["Sn", "1b", 0.5, 0, 0], ["Sn", "1d", 0.5, 0, 0.5], ["Sn", "1g", 0, 0.5, 0.5]]}}, "values": {"formation_energy_eV_per_atom": -0.477, "energy_above_hull_meV_per_atom": 27, "cohesive_energy_eV_per_atom": 3.63, "band_gap_eV": 0.0, "states_at_fermi_level_per_eV_per_atom": 0.43, "unenhanced_sommerfeld_coefficient_mJ_per_K2_per_mol_of_atoms": 1.02, "density_g_per_cm3": 7.21, "volume_Å3_per_atom": 25.29, "magnetic_order": "none", "formation_energy_with_spin_orbit_eV_per_atom": -0.479, "band_gap_with_spin_orbit_eV": 0.0, "states_at_fermi_level_with_spin_orbit_per_eV_per_atom": 0.43, "dimensions_of_bonding": 3, "is_polar": false, "nearest_neighbours_Å": {"In–In": 3.25, "Y–Sn": 3.25, "In–Sn": 3.26}, "neighbours": {"Y": "6 Sn (2 at 3.25, 2 at 3.26 and 2 at 3.29 Å) and 6 In (2 at 3.30 and 4 at 3.34 Å) [cuboctahedron]", "In1": "4 In at 3.25 Å, 4 Y at 3.30 Å and 4 Sn at 3.34 Å [cuboctahedron]", "In2": "2 In at 3.25 Å, 6 Sn (2 at 3.26, 2 at 3.29 and 2 at 3.30 Å) and 4 Y at 3.34 Å [cuboctahedron]", "Sn1": "8 In (4 at 3.26 and 4 at 3.34 Å) and 4 Y at 3.29 Å [cuboctahedron]", "Sn2": "4 Y at 3.25 Å, 4 In at 3.30 Å and 4 Sn at 3.34 Å [cuboctahedron]", "Sn3": "4 Y at 3.26 Å, 4 In at 3.29 Å and 4 Sn at 3.34 Å [cuboctahedron]"}, "lowest_mixture_of_other_formulas": [{"formula": "YIn3", "space_group": "Pm-3m", "share_of_atoms": 0.5, "formation_energy_eV_per_atom": -0.528, "structure_is_from": "the Materials Project"}, {"formula": "Y2Sn5", "space_group": "Pmmn", "share_of_atoms": 0.438, "formation_energy_eV_per_atom": -0.549, "structure_is_by_analogy": true}, {"formula": "Sn", "share_of_atoms": 0.062}], "energy_above_that_mixture_meV_per_atom": 27}, "notes_on_the_results": {"notes": ["No lower state came from starting with parallel or opposed spins."]}, "run_times": {"relaxation_and_ground_state": ["r²SCAN single point, 9 runs (8 atoms): from 7 s (180 k-points, light settings) to 21 s (448 k-points) on 4 vCPUs (AMD EPYC), summing to 1.9 min.", "r²SCAN single point, 4 runs (16 atoms, spin-polarised, light settings): from 7 s to 9 s (both of those: 108 k-points) on 16 vCPUs (AMD EPYC), summing to 33 s.", "r²SCAN relaxation, 2 runs (8 atoms): 7 s (180 k-points, 5 steps) and 16 s (448 k-points, 6 steps) on 16 vCPUs (AMD EPYC).", "r²SCAN single point with band energies (8 atoms, 216 k-points, bands at 203 k-points): 11 s on 16 vCPUs (AMD EPYC).", "r²SCAN single point with density of states (8 atoms, 108 k-points, 864-point k-mesh for the density of states): 7 s on 16 vCPUs (AMD EPYC).", "r²SCAN+SOC single point with density of states (8 atoms, 108 k-points, 864-point k-mesh for the density of states): 32 s on 16 vCPUs (AMD EPYC).", "Together these used 36 vCPU-minutes."]}}